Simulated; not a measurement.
{"property": "migration barrier of a dopant or an impurity", "host": "Y3Al5O12", "host_structure": "garnet", "guest": "Co", "defect": "interstitial Co", "charge": 0, "unpaired_electrons": 1, "choice_of_charge": "A rough first look in r²SCAN tried the charges +3, +2, +1 and 0. This one was taken as the lowest of those over part of the gap. It needn't be the stable one at a given Fermi level.", "definition": "The highest point of the lowest path that was found on which the guest can travel without end in at least one direction, counted from the defect's lowest form (a form is a relaxed local minimum), at a fixed charge and spin. As for diffusion in equilibrium, the path needn't pass through that form, though a guest that starts there has to get out of it first. The guest may take a host atom's site while that atom stays beside it (within 3.3 Å for the lowest form, unless the path has a lower one, and about 4.7 Å on the way, or 0.3 Å more in the larger cell). It leaves out the energy to form the defect, and any trapping at others.", "method": "Plane-wave PAW DFT in our DFT code, on the host's r²SCAN lattice, with the supercell fixed and all atoms free. Forms were relaxed from many starts and joined by climbing-image elastic bands, in r²SCAN at 420 eV, in 80 sites with one mean-value k-point. The search then went on from its low forms and hops in 320 sites with the Γ point. In all it took 96 relaxations and 65 bands in r²SCAN. r²SCAN's barrier is from single points on the deciding structures, at 520 eV with one mean-value k-point. HSE06's adds to each of those the change from r²SCAN to HSE06 in the 80-site cell, where both relaxed the forms and the bands. HSE06 had no search of its own. The number of unpaired electrons was held, and a path on which it changes could be lower. There is no zero-point, thermal, spin–orbit or added dispersion term.", "known_errors": "Against measured barriers of interstitials, r²SCAN missed 13 in covalent semiconductors, mostly silicon, by 0.11 eV on average (at worst 0.75 too low); 5 of H, Li and He in TiO₂, SnO₂ and In₂O₃ by 0.42 eV on average (at worst 1.15 too low); and 10 loosely measured ones, most in nitrides, by 0.43 eV on average (at worst 1.15 too low). HSE06 did about as well. None was of a halogen or in HfO₂, ZrO₂ or Al₂O₃, and a measured barrier can include trapping or be along a harder direction. The search can miss a lower form or path. A second one, with other random starts and twice the effort, moved 3 of 97 barriers by over 0.1 eV. VASP, on the same structures, came within 0.02 eV of 18 r²SCAN barriers of closed-shell defects in hosts with a gap, on average, and 0.11 at worst.", "migration_barrier_eV": {"r2SCAN": 0.33, "HSE06": 0.37}, "r2SCAN_barrier_is_for_travel": "in all three dimensions", "directions": {"about": "These are r²SCAN's as relaxed, and those by extent count from form A. Directions and planes are in the conventional cell, and stand for their equivalents, which together may span more dimensions than one path does. All but the lowest had a lighter search, and so are upper bounds.", "r2SCAN_barriers_by_extent_of_travel_eV": {"in all three dimensions": 0.33}}, "path": {"about": "Structures and energies here are r²SCAN's as relaxed, before the final single points, and energies count from form A. A letter stands for all of a form's copies by symmetry, and a hop may be taken either way. Up to five of the lowest forms are listed, with those on the path. Other atoms than those named may lie well off their sites.", "forms": {"A": {"r2SCAN_energy_eV": 0.0, "is": "Co between the sites. Nearest to the guest are 2 O at 1.83 Å."}, "B": {"r2SCAN_energy_eV": 0.11, "is": "Co between the sites. Nearest to the guest are 3 O at 1.85 to 2.09 Å and 1 Al at 2.12 Å."}, "C": {"r2SCAN_energy_eV": 0.15, "is": "Co between the sites. Nearest to the guest are 2 O at 1.82 to 1.90 Å, 1 O at 2.14 Å and 1 Al at 2.20 Å."}, "D": {"r2SCAN_energy_eV": 0.56, "is": "Co between the sites. Nearest to the guest are 4 O at 2.04 to 2.07 Å, 1 Y at 2.16 Å, 2 O at 2.52 Å and 2 Y at 2.52 Å."}, "E": {"r2SCAN_energy_eV": 0.64, "is": "Co between the sites. Nearest to the guest are 3 O at 1.82 to 2.11 Å and 1 Al at 2.17 Å."}}, "hops": [{"hop": 1, "between": ["A", "B"], "largest_moves": "Co by 1.4 Å", "r2SCAN_energies_along_it_eV": [0.0, 0.21, 0.33, 0.18, 0.15, 0.11], "is_the_highest": true, "its_moments_or_occupations_change_on_the_way": true}, {"hop": 2, "between": ["C", "B"], "largest_moves": "Co by 1.1 Å", "r2SCAN_energies_along_it_eV": [0.15, 0.24, 0.21, 0.14, 0.11]}, {"hop": 3, "between": ["C", "C"], "largest_moves": "Co by 1.8 Å", "r2SCAN_energies_along_it_eV": [0.15, 0.24, 0.13, 0.16, 0.15]}], "a_sequence_of_hops_that_repeats": [1, 2, 3, 3, 2, 1], "at_the_highest_saddle": "Nearest to the guest are 3 O at 1.78 to 2.01 Å."}, "r2SCAN_as_relaxed_by_sites_in_the_supercell_eV": {"80": 0.32, "320": 0.33, "80, for the larger cell's form and saddle": 0.32}, "structures": {"about": "The cells are the host's r²SCAN ones. The atoms are those within 4.5 Å of the guest, in Å from it, as r²SCAN relaxed them. The saddle needn't lie beside the lowest form.", "space_group": "Ia-3d (230)", "conventional_cell_ang": [[12.009, 0.0, 0.0], [0.0, 12.009, 0.0], [0.0, 0.0, 12.009]], "supercell_ang": [[12.009, 12.009, 0.0], [12.009, -12.009, 0.0], [-12.009, 0.0, -12.009]], "lowest_form": ["Co 0.00 0.00 0.00", "O 1.10 -1.43 -0.29", "O -1.43 1.10 0.29", "Al -0.15 -1.72 -1.57", "Al -1.72 -0.15 1.58", "Y 1.67 1.67 0.00", "O -1.28 -0.42 -2.17", "O -0.42 -1.28 2.17", "Al -1.72 1.46 -1.55", "Al 1.46 -1.72 1.55", "O 0.16 2.03 -1.84", "O 2.03 0.16 1.84", "O -2.88 -1.30 0.93", "O -1.30 -2.88 -0.93", "O 2.63 0.78 -1.88", "O 0.78 2.63 1.88", "Al 1.36 1.37 -2.97", "Al 1.37 1.36 2.97", "Y -1.64 2.91 1.54", "Y 2.91 -1.64 -1.53", "O -2.25 1.01 2.77", "O 1.01 -2.25 -2.77", "O -3.48 0.77 -1.20", "O 0.77 -3.48 1.20", "Y -3.14 -1.62 -1.50", "Y -1.62 -3.14 1.50", "O -2.02 3.22 -0.94", "O 3.22 -2.02 0.94", "O 0.77 0.16 -4.13", "O 0.16 0.77 4.13", "O 1.76 3.91 -0.29", "O 3.91 1.76 0.29", "O -2.25 1.77 -3.32", "O 1.77 -2.25 3.32"], "highest_saddle": ["Co 0.00 0.00 0.00", "O 1.27 0.72 -1.02", "O -1.30 -1.45 -0.20", "O -0.74 0.70 1.74", "Al -1.99 -0.35 1.06", "Al 1.70 1.26 0.94", "Al -0.10 1.21 -2.13", "O 2.17 -0.63 1.29", "Y 1.64 -1.97 -0.59", "O -1.24 -0.04 -2.73", "O 0.86 2.93 0.57", "O -2.98 0.85 0.28", "O -1.24 2.42 -1.53", "Y -1.59 2.62 0.90", "Al -1.63 -1.82 -2.07", "Al 1.42 -1.81 2.40", "O 0.21 -2.39 -2.37", "O 0.82 -3.04 1.27", "O -2.37 -1.57 2.23", "O 1.79 1.75 2.71", "O 3.34 1.57 0.31", "O 0.18 -1.25 3.54", "Y -1.59 -3.34 0.95", "O 2.68 -1.25 -2.50", "Y 2.99 1.18 -2.21", "Y -3.11 1.18 -2.08", "O 1.03 1.81 -3.36", "O -3.44 -1.22 -1.74", "Y -0.12 1.15 3.92", "Al 1.40 -1.82 -3.57", "O -1.96 -3.62 -1.48", "Al 1.43 4.15 -0.59", "O 3.90 -2.22 -0.32"]}, "warnings_in_any_run_including_those_set_aside": {"cutoff_below_recommended": "The cutoff of 420 eV is below the recommended 500 eV.", "changed_orbitals": "An atom's p, d or f electrons moved to other orbitals or atoms between two SCF runs.", "changed_spin": "The magnetic moment of an atom or the cell changed by 0.4 Bohr magnetons between two SCF runs.", "neb_electronic_states": "The barrier may be based on energies from two different electronic states.", "neb_end_point": "The last end point is at least 0.017 eV higher than another geometry on the same side of the energy maximum, so the barrier from this end point is underestimated."}, "run_times": ["a first look at one charge, with several r²SCAN relaxations side by side, in our DFT code (81 atoms): 342 s on 16 vCPUs (AMD EPYC).", "a stretch of the search, which is many r²SCAN relaxations and elastic bands, in our DFT code, 4 runs (81 to 321 atoms): 4,627 to 6,928 s each on 16 vCPUs (AMD EPYC).", "r²SCAN single point, in our DFT code, 2 runs (81 atoms): 16 to 21 s each on 16 vCPUs (AMD EPYC).", "r²SCAN single point, at the higher cutoff and on the finer mesh, in our DFT code, 6 runs (321 atoms): 183 to 227 s each on 16 vCPUs (AMD EPYC).", "relaxations in r²SCAN and then in HSE06, in our DFT code, 3 runs (81 atoms): 201 to 233 s each on 16 vCPUs (AMD EPYC).", "elastic bands in r²SCAN and then in HSE06, with their ends' relaxations, in our DFT code, 3 runs (81 atoms): 957 to 1,410 s each on 16 vCPUs (AMD EPYC).", "HSE06 single point, in our DFT code (81 atoms): 103 s on 16 vCPUs (AMD EPYC)."]}